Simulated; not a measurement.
{"conductor": "Ru (hcp)", "boundary": "(11-22)[1-100] symmetric tilt boundary", "disorientation_deg": 65, "guest": "Ag", "series": ["The resistance that guests add to the (11-22)[1-100] symmetric tilt boundary of Ru (hcp)", "The resistance that Ag adds to conductors' grain boundaries"], "method": "Landauer transmission at zero bias between two semi-infinite perfect crystals, from plane-wave PAW DFT in our DFT code, in r²SCAN, PBEsol and LAK (the meta-GGA of Lebeda, Aschebrock and Kümmel), all on one structure. The junction's potential comes from a slab of 86 atoms, with about 15 Å or more of each crystal, k-points that span 38 Å or more, a Gaussian smearing of 0.1 eV and no search for lower electronic states. Each crystal's potential comes from a bulk run of its own. The plane waves fade out smoothly around 450 eV in r²SCAN, 360 eV in PBEsol and 570 eV in LAK. The conductance per area, G, is averaged over the electrons' energies at 300 K, with the atoms at rest, and is summed over 828 inequivalent k-points in r²SCAN, which the program refined. With G₁ and G₂ the perfect crystals' ballistic conductances, the specific resistance is 1/G − (1/G₁ + 1/G₂)/2, a formula that takes the arriving electrons' directions to be randomised. 1 fΩ m² is 10⁻¹⁵ Ω m². Those sizes and methods are of the cell with 4.23 guests per nm². The clean boundary has the same cutoffs, in its own repeat.", "structure_found_by": "The clean boundary is flat, ordered and at 0 K. 2,347 trials on interatomic potentials, ranked by the learned potential PET-MAD, proposed its forms. r²SCAN relaxed the best in a periodic bicrystal, whose boundaries are about 13 Å apart, and this is the lowest that ended soundly, or the simplest that ties with it. It was then set between two perfect crystals at r²SCAN's lattice, which were held at the offset of that bicrystal's grains, and r²SCAN relaxed the 20 Å between them again, in a slab with about 7 Å or more of each. At 1.06 guests per nm², a learned potential proposed the guest's sites, r²SCAN relaxed 4 of them, and the lowest sound one was taken. Each denser cell starts from that site in a smaller repeat, with no new search, so it needn't be the lowest form at its coverage, and whether it would form wasn't calculated. Every cell was relaxed as a bicrystal with guests at one of its two boundaries, whose grains could part and slide, and then between perfect crystals as the clean one was. The guests are an ordered array, and not a random one. The dilute guest had no moment over 0.1 μB, so no cell has spin.", "tests": "On 15 ordered grain boundaries in 11 conductors, 25 Å of each crystal in the slab changed the resistance by at most 0.5%. Relaxing a region about 10 Å thicker around each of those boundaries changed its resistance by at most 2%. As a second code, SIESTA with TBtrans repeated 200 of our smaller ordered boundaries in PBEsol, on the same structures and by the same formula. Of those, 95 had a guest, and 183 were drawn at random. It gave no result on 2 more. Our DFT code's whole resistance differed from SIESTA's by a median 1.3%, and by at most 20%. In seven null tests, in which the guest was the host's own atom in a shaken supercell, the resistance came within 1.5% of the clean boundary's, and our margin for a real change is twice that. Without the refined run, what the guests add in the main method moved by a median 0.2% of the clean boundary's resistance, and by at most 3%, in 51 cells of 19 cases. A null test at copper's coherent twin was then 3.6% off, so without that run the margin is 7% at a boundary that reflects under a tenth.", "lab_check": "We found no usable measurement of what a known amount of an impurity adds to a boundary's resistance. On elemental metals' clean boundaries this method missed its lab check, as in earlier studies, since real polycrystals resisted up to several times as much.", "the_dilute_site": {"about": "In r²SCAN, PBEsol and RPBE, on r²SCAN's structures, scaled to each method's lattice, at a fixed length and at 0 K. A negative energy favours the boundary over the guest's lowest site in the bulk. In 20 tests, twice the area moved such an energy by about 0.04 eV on average (3 to 6% of the mean size), and by 0.2 eV at most. The lab check above isn't of these energies.", "sort": "in place of Ru", "distance_from_the_boundary's_plane_A": 0.0}, "by_coverage": [{"guests_per_nm2": 1.06, "guests'_spacing_along_their_rows_and_between_those_A": [10.1, 9.3], "doubts": ["Some of these results are doubtful; see the notes after them."], "results": {"r²SCAN": {"specific_resistance_fOhm_m2": 0.454, "conductance_per_fOhm_m2": 0.9538, "perfect_crystal's_ballistic_conductance_per_fOhm_m2": 1.68, "percent_of_channels_reflected": 43.3, "program's_estimate_of_the_k_sum's_error_in_the_conductance_percent": 0.9}, "PBEsol": {"specific_resistance_fOhm_m2": 0.455, "conductance_per_fOhm_m2": 0.9499, "perfect_crystal's_ballistic_conductance_per_fOhm_m2": 1.67, "percent_of_channels_reflected": 43.2, "program's_estimate_of_the_k_sum's_error_in_the_conductance_percent": 0.9}, "LAK": {"specific_resistance_fOhm_m2": 0.456, "conductance_per_fOhm_m2": 0.9529, "perfect_crystal's_ballistic_conductance_per_fOhm_m2": 1.69, "percent_of_channels_reflected": 43.5, "program's_estimate_of_the_k_sum's_error_in_the_conductance_percent": 0.9}}, "clean_boundary's_specific_resistance_fOhm_m2": {"r²SCAN": 0.392, "PBEsol": 0.393, "LAK": 0.394}, "added_resistance_fOhm_m2": {"r²SCAN": 0.062, "PBEsol": 0.061, "LAK": 0.063}, "added_as_percent_of_the_clean": {"r²SCAN": 16, "PBEsol": 16, "LAK": 16}, "agreement": "All 3 methods with a value have it raise the resistance, by 16%.", "in_r²SCAN": {"guest's_neighbours_within_1.25_times_its_shortest_bonds_A": {"Ru": [2.67, 2.74, 2.74, 2.74, 2.76, 2.76, 2.76, 2.76, 2.78, 2.78, 2.79, 2.79]}, "widening_over_the_clean_boundary_A": 0.02, "grains'_slide_from_the_start_A": 0.0, "largest_change_in_a_distance_under_3.5_A_from_the_start_A": 0.01, "guest's_Bader_charge_e": -0.11}, "notes_on_the_results": {"doubts": ["In r²SCAN and PBEsol and LAK this cell or the clean one lacks the second, refined self-consistent run, so their difference is less sure."]}}, {"guests_per_nm2": 4.23, "guests'_spacing_along_their_rows_and_between_those_A": [4.7, 5.0], "doubts": ["Some of these results are doubtful; see the notes after them."], "results": {"r²SCAN": {"specific_resistance_fOhm_m2": 0.609, "conductance_per_fOhm_m2": 0.8304, "perfect_crystal's_ballistic_conductance_per_fOhm_m2": 1.68, "percent_of_channels_reflected": 50.6, "program's_estimate_of_the_k_sum's_error_in_the_conductance_percent": 0.8}, "PBEsol": {"specific_resistance_fOhm_m2": 0.611, "conductance_per_fOhm_m2": 0.8271, "perfect_crystal's_ballistic_conductance_per_fOhm_m2": 1.67, "percent_of_channels_reflected": 50.5, "program's_estimate_of_the_k_sum's_error_in_the_conductance_percent": 0.8}, "LAK": {"specific_resistance_fOhm_m2": 0.613, "conductance_per_fOhm_m2": 0.8288, "perfect_crystal's_ballistic_conductance_per_fOhm_m2": 1.68, "percent_of_channels_reflected": 50.8, "program's_estimate_of_the_k_sum's_error_in_the_conductance_percent": 0.8}}, "clean_boundary's_specific_resistance_fOhm_m2": {"r²SCAN": 0.392, "PBEsol": 0.393, "LAK": 0.394}, "added_resistance_fOhm_m2": {"r²SCAN": 0.217, "PBEsol": 0.217, "LAK": 0.219}, "added_as_percent_of_the_clean": {"r²SCAN": 55, "PBEsol": 55, "LAK": 56}, "agreement": "All 3 methods with a value have it raise the resistance, by 55% to 56%.", "in_r²SCAN": {"guest's_neighbours_within_1.25_times_its_shortest_bonds_A": {"Ru": [2.65, 2.68, 2.74, 2.74, 2.75, 2.75, 2.76, 2.76, 2.76, 2.76, 2.79, 2.79]}, "widening_over_the_clean_boundary_A": 0.07, "grains'_slide_from_the_start_A": 0.01, "largest_change_in_a_distance_under_3.5_A_from_the_start_A": 0.05, "guest's_Bader_charge_e": -0.1}, "notes_on_the_results": {"doubts": ["In r²SCAN and PBEsol and LAK this cell or the clean one lacks the second, refined self-consistent run, so their difference is less sure."]}}], "the_boundary": {"about": "In r²SCAN, for the clean boundary in the periodic bicrystal. A bond joins atoms within 3.24 Å. An atom is disturbed if its neighbours lie, as a root mean square, over a tenth of the shortest bond from their places in either grain.", "lattice_constants_A": [2.704, 2.704, 4.262], "energy_J_m2": 0.768, "excess_volume_A3_per_A2": 0.13, "repeat's_area_A2": 23.6, "the_boundary's_plane_is": "a mirror", "disturbed_atoms_per_nm2": 25.4, "net_bonds_missing_per_nm2": 8.5, "shortest_distances_A": {"bicrystal": {"Ru–Ru": 2.5}, "bulk": {"Ru–Ru": 2.64}}}, "structure_at_4.23_guests_per_nm2": {"guest's_place_among_the_atoms_between_counted_from_0": 17, "repeat_in_the_plane_A": [[4.6836, 0.0, 0.0], [0.0, 5.0477, 0.0]], "lower_crystal": {"fills_the_heights_below_A": 2.919, "vectors_A": [[4.6836, 0.0, 0.0], [0.0, 5.0477, 0.0], [-2.3418, 0.7243, 1.1417]], "atoms_A": [["Ru", 1.56, 2.703, 4.632], ["Ru", 3.122, 0.904, 5.773]]}, "atoms_between_A": [["Ru", 3.122, 4.509, 3.488], ["Ru", 3.901, 1.983, 3.487], ["Ru", 0.778, 0.189, 4.635], ["Ru", 1.56, 2.715, 4.634], ["Ru", 3.123, 0.917, 5.772], ["Ru", 3.9, 3.437, 5.773], ["Ru", 0.776, 1.631, 6.909], ["Ru", 1.558, 4.158, 6.91], ["Ru", 3.123, 2.374, 8.06], ["Ru", 3.901, 4.896, 8.069], ["Ru", 1.57, 0.566, 9.176], ["Ru", 0.775, 3.083, 9.202], ["Ru", 3.098, 3.831, 10.336], ["Ru", 3.915, 1.253, 10.349], ["Ru", 0.792, 4.541, 11.44], ["Ru", 1.59, 1.974, 11.448], ["Ru", 3.089, 0.157, 12.724], ["Ag", 3.938, 2.666, 12.724], ["Ru", 1.59, 1.974, 14.0], ["Ru", 0.792, 4.541, 14.008], ["Ru", 3.915, 1.253, 15.099], ["Ru", 3.098, 3.831, 15.112], ["Ru", 0.775, 3.083, 16.246], ["Ru", 1.57, 0.566, 16.272], ["Ru", 3.901, 4.895, 17.38], ["Ru", 3.123, 2.373, 17.388], ["Ru", 1.558, 4.158, 18.539], ["Ru", 0.775, 1.63, 18.54], ["Ru", 3.899, 3.436, 19.676], ["Ru", 3.122, 0.916, 19.676], ["Ru", 1.559, 2.714, 20.815], ["Ru", 0.777, 0.188, 20.813], ["Ru", 3.899, 1.982, 21.961], ["Ru", 3.121, 4.507, 21.961]], "upper_crystal": {"fills_the_heights_above_A": 22.529, "vectors_A": [[-4.6836, 0.0, 0.0], [0.0, -5.0477, 0.0], [2.3418, -0.7243, 1.1417]], "atoms_A": [["Ru", 3.12, 0.902, 19.675], ["Ru", 1.559, 2.702, 20.817]]}}, "run_times": ["r²SCAN relaxation between two leads, in our DFT code (58 atoms): 11 s on one H200.", "r²SCAN relaxation of a bicrystal and its third vector, in our DFT code, 2 runs (176 atoms): 48 to 205 s each on 32 vCPUs (AMD EPYC).", "r²SCAN relaxation between two leads, in our DFT code, 2 runs (58 to 232 atoms): 72 to 482 s each on 32 vCPUs (AMD EPYC).", "r²SCAN transmission in our DFT code (344 atoms): 642 s on one H100.", "PBEsol transmission in our DFT code, 2 runs (86 to 344 atoms): 49 to 583 s each on one H100.", "LAK transmission in our DFT code (344 atoms): 785 s on one H100.", "r²SCAN transmission in our DFT code, 2 runs (86 atoms): 382 to 1,353 s each on 32 vCPUs (Intel Xeon).", "LAK transmission in our DFT code, 2 runs (86 atoms): 782 to 1,944 s each on 32 vCPUs (AMD EPYC 9755, Intel Xeon).", "r²SCAN relaxation of a bicrystal and its third vector, in our DFT code, 2 runs (44 atoms): 20 to 61 s each on 16 vCPUs (AMD EPYC).", "PBEsol transmission in our DFT code (86 atoms): 505 s on 32 vCPUs (AMD EPYC)."]}